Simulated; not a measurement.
{"formula": "NaCa2Si3O8(OH)", "space_group": "P-1", "property": "point defect", "of": {"defect": "P on Si's site", "site": ["Si", "2i", 0.3552, 0.7645, 0.5486]}, "method": {"name": "r²SCAN supercell at one k-point, searched from several starting structures in PBEsol, corrected for its size, and set against HSE06's band edges", "program": "VASP 6.6.1, with our DFT code for the band edges and the permittivity, and pydefect 0.10.1 for the correction"}, "notes": ["The remaining notes are on the crystal's structure and ground state.", "The gap in r²SCAN is typically 20 to 30% too narrow, by our tests."], "caution": "Some of these results are doubtful; see the notes after them.", "structure": {"cell": {"a": 7.027, "b": 7.033, "c": 7.971, "alpha": 102.44, "beta": 95.27, "gamma": 90.71}, "sites": [["Na", "2i", 0.1579, 0.2444, 0.4459], ["Ca", "2i", 0.3572, 0.9049, 0.1441], ["Ca", "2i", 0.3588, 0.4159, 0.1528], ["H", "2i", 0.032, 0.1354, 0.1639], ["Si", "2i", 0.1536, 0.5466, 0.784], ["Si", "2i", 0.1637, 0.0989, 0.7797], ["Si", "2i", 0.3552, 0.7645, 0.5486], ["O", "2i", 0.0405, 0.9946, 0.1858], ["O", "2i", 0.0431, 0.3464, 0.1808], ["O", "2i", 0.1137, 0.3085, 0.7346], ["O", "2i", 0.2256, 0.5895, 0.6022], ["O", "2i", 0.2263, 0.9644, 0.5986], ["O", "2i", 0.3224, 0.6038, 0.9388], ["O", "2i", 0.3267, 0.1125, 0.936], ["O", "2i", 0.3746, 0.7132, 0.3458], ["O", "2i", 0.4461, 0.2028, 0.3296]], "relaxed_in": "r²SCAN", "starting_structure": "a measured one from the Crystallography Open Database"}, "values": {"host_band_gap_eV": 6.76, "stable_charges": null, "transition_levels": [{"charges": "+1/0", "above_valence_band_eV": null, "below_conduction_band_eV": null}, {"charges": "0/-1", "above_valence_band_eV": null, "below_conduction_band_eV": null}], "formation_energy_with_fermi_level_at_valence_band_top_eV": {"+1": -2.31, "0": null, "-1": 8.51}, "formation_energy_with_fermi_level_in_mid_gap_eV": 1.07, "growth_for_these_energies": {"favours_the_defect": "most", "chemical_potentials_from_elements_at_0_K_eV": {"P": -3.58, "Si": -4.26}, "in_equilibrium_with": ["H₂ gas at 1000 K and 1 bar", "solid CaSiO₃ from the Materials Project", "solid SiO₂ from the Materials Project", "solid NaCaPO₄ from the Materials Project"]}, "unpaired_electrons": {"+1": 0, "0": 1, "-1": 0}}, "ground_state": {"method": "r²SCAN", "program": "our DFT code", "energy_above_hull_meV_per_atom": 0, "magnetic_order": "none"}, "notes_on_the_results": {"notes": ["Charges from +1 to −1 were calculated, in a supercell of 96 atoms whose images lie 10.0 Å apart. There, at one mean-value k-point, away from Γ, VASP relaxed 14 defect structures with PBEsol, and then, with r²SCAN, the best at each charge that the defect held. A relaxation stops, often at its first step in the second functional, once it is predicted to gain under 4 meV more in the first or 8 meV in the second, and that gain is counted. One that runs out of steps may have up to 50 meV left. The size correction (after Kumagai and Oba) uses a static permittivity of 5.9 to 8.0 by axis. Of three sites it is on the one that is lowest at a charge of +1, by 0.09 and 0.18 eV in PBEsol. Its other charges were started only there, and on another site its levels may differ.", "Aligned by the mean electrostatic potential, HSE06's valence-band top lies 0.81 eV below r²SCAN's, and its conduction-band bottom 0.28 eV above r²SCAN's, whose gap is 5.66 eV with the supercell's settings. Unless it is said below, a deep level stays put while those edges move, so its depth changes by that edge's shift.", "The charges' crossing (+1/−1) lies 5.41 eV above the valence-band top.", "At a charge of +1, it has 4 O at 1.50 to 1.58 Å, where Si had 4 O at 1.60 to 1.68 Å. At a charge of −1, it has 3 O at 1.57 to 1.71 Å, where Si had 4 O at 1.60 to 1.68 Å (of which 1 O is now 3.13 Å away), and lies 1.2 Å off the site. At a charge of 0 the defect has the localised electron. 33% of its orbital is on one P, with 56% in all on three O nearby. The P's 4 bonds to O, of 1.50 to 1.58 Å, lengthen by between 0.04 and 0.22 Å. The P moves 0.23 Å relative to those neighbours.", "The following capture's numbers are only for information, and aren't settled, since the energy of one of its two charges isn't. At a charge of 0 the defect can capture a hole from the valence-band top, which frees 5.14 eV. The atoms then move, by 4.0 amu^½ Å in mass-weighted distance, and give 3.52 eV to phonons, so the emission peaks at 1.62 eV. Of that relaxation, 0.44 eV is the correction for the cell's size, mostly for the ions' polarisation beyond it. The motion and its forces are only those within the cell. By the forces that set off that motion, the phonons' mean energy is 60 meV, and so the Huang–Rhys factor is 58. That makes the band 1.09 eV wide at half its height in the cold, and 1.20 eV at 300 K. The two states' parabolas cross 0.19 eV up, which is the classical barrier to capture without light. Any error in HSE06's gap passes into these energies.", "At a charge of 0 the electron is loosely trapped. In our tests such ones came out up to 1.1 eV deeper than in HSE06, so that charge's energy and levels aren't settled.", "These numbers aren't settled, and are only for information. The charges that came out stable are +1, 0 and −1. With the Fermi level at the valence-band top, the formation energy came out at 2.83 eV at a charge of 0. A localised carrier's energy is from an orbital of the distorted cell without it, and moves with its band edge from r²SCAN to HSE06. Counted from the valence-band top, the runs put the level (+1/0) at 5.14 eV and the level (0/−1) at 5.68 eV.", "H₂ and O₂ are taken as no richer than at 1000 K and 1 bar, and all else is at 0 K. With the Fermi level less than 2.31 eV above the valence-band top its energy is below zero, so it would form until it had pushed the Fermi level back.", "Only the nearest neighbours are listed, so longer bonds may be left out. HSE06 often makes so wide a gap too narrow, by a few tenths of an eV or, in the widest, by over 2 eV, so levels may lie further from one edge or both than is given, and one just inside the true gap may be missed. The edges' error also passes into the formation energies of charged states, and of those with a shallow or localised carrier."], "on_the_method": {"known_error": "Twenty donors' levels were 0.15 eV from measured ones on average, but the seven deeper than 0.1 eV were 0.4 off and the worst 1.4; formation energies were 0.5 eV off for Schottky and Frenkel pairs, nearly all in halides, and a like calculation of neutral oxygen vacancies was 0.8 eV off."}}, "run_times": {"this_property": ["Our DFT code, r²SCAN single point (32 atoms, 24 k-points): 13 s on 4 vCPUs (Intel Xeon 6975P-C).", "Our DFT code, HSE06 single point with band energies (32 atoms, 18 k-points, bands at 3 k-points): 2.7 min on 16 vCPUs (AMD EPYC).", "Our DFT code, r²SCAN single point with band energies (32 atoms, 48 k-points, bands at 4 k-points): 10 s on 16 vCPUs (AMD EPYC).", "Our DFT code, r²SCAN DFPT Γ-point phonons, permittivity and Born charges with their ground state (32 atoms, 24 k-points, further k-points of its own for the field's response): 69 s on 16 vCPUs (AMD EPYC).", "pydefect, finite-size charge corrections, 16 runs: 2 to 3 s each on 4 vCPUs (AMD EPYC), summing to 38 s.", "Its runs, timed or not, include those on the perfect crystal, and any on an element, but not those behind its hull of competing phases."]}}